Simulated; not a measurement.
{"formula": "MgSe", "space_group": "I4/m", "property": "spin–orbit splittings at the band edges", "method": {"name": "r²SCAN with spin–orbit coupling", "program": "dft", "known_error": "In our tests on 11 semiconductors with no atom heavier than tellurium, r²SCAN's split-off energies were typically 5% under the measured ones (in Carrier and Wei, arXiv:cond-mat/0403409), while its gaps are usually too narrow, and its spin splittings have had only one test against measurement (Sakano et al., arXiv:1205.3005)."}, "notes": ["The bands, and so the gap, were made self-consistent with spin–orbit coupling, with no atom moved.", "The crystal has an inversion, which with time reversal keeps every level twofold, so no band's spins are split.", "The remaining notes are on the crystal's structure and ground state.", "The gap in r²SCAN+rVV10 is typically 20 to 30% too narrow, by our tests."], "values": {"r²SCAN_gap_without_the_coupling_eV": 3.43, "r²SCAN_gap_with_the_coupling_eV": 3.37, "valence_top_at": "Γ", "conduction_bottom_at": "Γ", "valence_spin_splitting_meV": 0, "valence_spin_splitting_coefficient_α_eV_Å": 0, "conduction_spin_splitting_meV": 0, "conduction_spin_splitting_coefficient_α_eV_Å": 0}, "measured": ["Measured on MgSe (zincblende, F-43m): band gap 4.0 eV.", "Measured on MgSe (zinc blende, F-43m): band gap 4.05 eV (300 K)."], "structure": {"cell": {"a": 10.734, "c": 4.245}, "sites": [["Mg", "8h", 0.1311, 0.2955, 0], ["Se", "8h", 0.1036, 0.7209, 0]], "relaxed_in": "r²SCAN+rVV10", "starting_structure": "a calculated one from the Alexandria database"}, "ground_state": {"method": "r²SCAN+rVV10", "program": "dft", "energy_above_hull_meV_per_atom": 129, "magnetic_order": "none"}, "notes_on_the_results": {"notes": ["Without the coupling, neither edge is a threefold level that lies clear of the other bands, so no split-off energy is given.", "The remaining notes are on the crystal's structure and ground state.", "The crystal lies 129 meV per atom above another structure of this formula, a measured one (COD 9008673) in space group Fm-3m."]}, "run_times": {"this_property": ["r²SCAN single point, 2 runs (8 atoms): 6 s (48 k-points) and 9 s (160 k-points) on 4 vCPUs (AMD EPYC).", "r²SCAN single point with band energies, 2 runs (8 atoms, 48 k-points): 6 s (bands at 3 k-points) and 9 s (bands at 61 k-points) on 4 vCPUs (AMD EPYC).", "r²SCAN+SOC single point with band energies (8 atoms, 48 k-points, with a search for the band edges over many further k-points): 7 s on 16 vCPUs (AMD EPYC).", "Together these used 3.9 vCPU-minutes."]}}